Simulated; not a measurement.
{"material": "amorphous Si₇₈Al₂₂ oxynitride with 70% N", "family": "silicate glasses and oxynitrides", "design": {"base": "Si", "second": "Al", "second_percent": 22, "third": null, "third_percent": 0, "fourth": null, "fourth_percent": 0, "nitrogen": 70}, "nominal_atomic_percent": {"Al": 9.17, "N": 40.83, "O": 17.5, "Si": 32.5}, "method": "One cell of this glass, which learned potentials quenched from the melt and DFT then relaxed. One cell's values scatter about the glass's. Springs kept the hot anions from pairing. So fast a quench leaves more disorder than a real glass has, and the composition may really crystallise or unmix. VASP then calculated the cells in r²SCAN+rVV10 at one k-point, without spin. A cell counts as relaxed if no force is over 0.15 eV/Å. A learned potential proposes how the ions follow a strain or a field, and directions in which it slides are pinned. That can leave one cell's modulus a fifth too high. The moduli are Voigt's averages, an upper bound. Neighbours are counted within 1.32 times the cation's usual distance to its three nearest anions, and their means are over the cations. The mean bond length averages each kind of bond's median. The formation energy is from the elements' crystals and molecules, whose runs had their own cutoff and k-meshes, with no correction. The electrons' responses are plain r²SCAN's. The spectrum is of independent electrons on a finer mesh, with the empty bands raised by HSE06's shift. Tauc's line is fitted where α is 30,000 to 200,000 per cm, and no gap is given where it ends well below the cells' lowest transitions. The index is at 633 nm, from ε∞ in a finite field, with that spectrum's dispersion.", "check_against_measurements": {"summary": "Against measurements on dense films and bulk glasses of oxides and oxynitrides, this method's mean error, and its root-mean-square error in a change, were: density 1% low and 5% (45 cases); Young's modulus 18% low and 21% (29 cases); index 1% high and 3% (34 cases); dielectric constant κ 3% low and 37% (76 cases); Tauc gap 13% low and 23% (31 cases, and 1 with no value). Over amorphous materials of all sorts, they were 1% high and 2% for 50 bond lengths, and 1% high and 13% for 53 coordination numbers. No formation energy or thermal conductivity was compared.", "properties": {"density": {"bar": "met", "least_change_taken_as_resolved": "12%"}, "Young's modulus": {"bar": "missed, with an error in a change of 21% (23% among films), against a bar of 11% and 64% for predicting no change", "least_change_taken_as_resolved": "26%"}, "refractive index": {"bar": "missed, with an error in a change of 4.1% among films, against a bar of 3.5% and 19% for predicting no change", "least_change_taken_as_resolved": "7%"}, "dielectric constant κ": {"bar": "missed, with an error in a change of 37% (45% among films), against a bar of 15% and 90% for predicting no change", "least_change_taken_as_resolved": "45%"}, "Tauc gap": {"bar": "missed, with an error in a change of 23%, against a bar of 9% and 39% for predicting no change", "least_change_taken_as_resolved": "26%"}, "mean bond length": {"bar": "missed, with an error in a change of 2.7% among films, against a bar of 2% and 22% for predicting no change", "least_change_taken_as_resolved": "4%"}, "mean coordination number": {"bar": "missed, with an error in a change of 13% (15% among films), against a bar of 10% and 69% for predicting no change", "least_change_taken_as_resolved": "17%"}}}, "atoms_in_the_cell": {"Al": 9, "N": 41, "O": 18, "Si": 33}, "density_g_per_cm3": 2.941, "youngs_modulus_gpa": 194.679, "mean_coordination": 4.048, "mean_bond_length_angstrom": 1.746, "formation_energy_ev_per_atom": -1.639, "bulk_modulus_gpa": 141.691, "shear_modulus_gpa": 76.585, "failures": [], "structure_from_the_learned_potential": {"cubic_cell_side_angstrom": 10.485, "positions_angstrom": {"Al": [[4.681, 2.514, 1.713], [3.727, 9.819, 4.886], [4.609, 6.738, 5.613], [1.655, 6.669, 3.809], [9.559, 6.474, 10.455], [3.31, 9.423, 10.151], [1.324, 5.644, 9.18], [6.841, 10.392, 2.824], [8.052, 2.796, 3.557]], "N": [[3.885, 8.336, 8.639], [8.561, 9.477, 7.672], [2.985, 6.363, 4.956], [5.564, 2.449, 7.617], [6.376, 3.084, 4.882], [8.386, 4.477, 4.219], [2.109, 0.358, 9.859], [4.354, 6.96, 1.762], [7.817, 0.062, 1.203], [3.551, 9.385, 3.135], [7.823, 1.228, 6.575], [7.553, 2.877, 1.698], [0.579, 0.718, 7.497], [10.096, 1.845, 0.202], [9.482, 1.875, 2.84], [7.65, 8.855, 5.343], [10.042, 9.816, 9.846], [5.168, 1.752, 0.112], [4.982, 9.604, 0.678], [0.494, 8.484, 6.882], [6.938, 3.745, 9.617], [6.232, 8.676, 3.048], [7.429, 4.288, 6.886], [8.168, 6.015, 9.305], [7.151, 0.934, 9.37], [1.099, 0.304, 1.992], [1.054, 8.381, 3.693], [1.221, 5.624, 7.295], [1.332, 1.864, 4.546], [4.603, 0.906, 5.352], [2.897, 6.034, 9.995], [10.054, 10.359, 5.15], [5.473, 6.372, 9.754], [5.649, 10.272, 7.616], [2.243, 8.48, 0.963], [6.486, 7.643, 7.622], [1.37, 3.365, 2.611], [0.434, 4.621, 0.023], [0.174, 7.046, 9.15], [6.282, 6.323, 4.938], [3.878, 2.888, 3.369]], "O": [[9.402, 3.641, 8.582], [7.353, 8.544, 9.97], [1.436, 2.818, 8.899], [4.515, 8.514, 5.947], [9.241, 7.858, 1.034], [9.778, 5.333, 2.061], [6.979, 5.658, 1.308], [3.202, 1.231, 7.583], [5.153, 4.228, 1.142], [9.016, 6.817, 6.792], [0.282, 5.787, 4.377], [5.615, 1.284, 2.809], [2.569, 3.879, 5.585], [8.499, 7.078, 3.585], [3.957, 5.901, 7.282], [7.657, 0.744, 4.097], [1.826, 5.96, 2.051], [2.028, 10.046, 5.507]], "Si": [[7.089, 4.816, 5.236], [8.018, 4.528, 8.506], [7.975, 8.079, 6.824], [0.759, 4.649, 1.699], [0.631, 1.742, 2.944], [2.499, 5.385, 6.252], [7.109, 7.697, 4.144], [4.774, 8.653, 2.141], [0.655, 0.369, 0.275], [2.781, 6.888, 0.986], [8.684, 9.147, 0.271], [6.911, 7.12, 9.222], [4.017, 6.641, 8.876], [8.751, 1.684, 1.322], [9.346, 5.705, 3.624], [5.107, 8.715, 7.521], [5.386, 5.931, 0.919], [0.023, 3.168, 9.674], [0.086, 6.927, 7.484], [8.357, 0.001, 5.371], [5.088, 2.058, 4.229], [1.883, 1.293, 8.486], [6.145, 0.277, 0.175], [6.89, 4.077, 0.797], [1.937, 9.307, 2.475], [10.245, 9.703, 8.061], [6.881, 2.685, 6.521], [2.372, 3.176, 4.1], [6.092, 2.327, 9.27], [4.701, 1.102, 7.034], [0.865, 0.815, 5.782], [7.342, 0.202, 7.876], [0.664, 9.005, 5.225]]}}, "structure_relaxed_by_dft": {"cubic_cell_side_angstrom": 10.469, "positions_angstrom": {"Al": [[4.664, 2.516, 1.702], [3.727, 9.797, 4.874], [4.606, 6.727, 5.599], [1.653, 6.651, 3.802], [9.546, 6.459, 10.453], [3.311, 9.409, 10.131], [1.317, 5.65, 9.16], [6.83, 10.381, 2.826], [8.03, 2.78, 3.564]], "N": [[3.864, 8.326, 8.62], [8.553, 9.46, 7.659], [2.979, 6.35, 4.95], [5.555, 2.45, 7.598], [6.367, 3.08, 4.871], [8.375, 4.468, 4.203], [2.109, 0.354, 9.845], [4.34, 6.95, 1.769], [7.807, 0.059, 1.206], [3.541, 9.367, 3.126], [7.82, 1.225, 6.572], [7.53, 2.868, 1.7], [0.591, 0.703, 7.488], [10.085, 1.851, 0.206], [9.471, 1.881, 2.844], [7.65, 8.843, 5.332], [10.02, 9.812, 9.837], [5.141, 1.742, 0.108], [4.978, 9.58, 0.667], [0.484, 8.451, 6.843], [6.916, 3.742, 9.599], [6.223, 8.665, 3.041], [7.423, 4.284, 6.871], [8.158, 6.002, 9.296], [7.139, 0.943, 9.368], [1.099, 0.308, 1.995], [1.041, 8.359, 3.67], [1.222, 5.61, 7.286], [1.335, 1.88, 4.556], [4.596, 0.903, 5.336], [2.891, 6.018, 9.982], [10.044, 10.352, 5.136], [5.459, 6.371, 9.749], [5.644, 10.26, 7.609], [2.232, 8.466, 0.955], [6.471, 7.628, 7.611], [1.369, 3.369, 2.619], [0.434, 4.62, 0.015], [0.163, 7.051, 9.132], [6.273, 6.316, 4.922], [3.883, 2.906, 3.362]], "O": [[9.383, 3.621, 8.567], [7.349, 8.531, 9.953], [1.444, 2.81, 8.888], [4.512, 8.504, 5.934], [9.227, 7.844, 1.046], [9.764, 5.337, 2.039], [6.958, 5.647, 1.326], [3.196, 1.229, 7.562], [5.124, 4.222, 1.127], [8.995, 6.79, 6.775], [0.283, 5.767, 4.365], [5.594, 1.273, 2.797], [2.601, 3.867, 5.595], [8.492, 7.071, 3.578], [3.958, 5.883, 7.272], [7.642, 0.754, 4.096], [1.821, 5.953, 2.046], [2.029, 10.022, 5.486]], "Si": [[7.085, 4.813, 5.224], [8.003, 4.52, 8.494], [7.96, 8.063, 6.813], [0.762, 4.64, 1.691], [0.632, 1.744, 2.952], [2.503, 5.376, 6.247], [7.101, 7.69, 4.135], [4.767, 8.643, 2.134], [0.655, 0.371, 0.281], [2.776, 6.875, 0.984], [8.673, 9.135, 0.28], [6.9, 7.106, 9.213], [4.008, 6.631, 8.863], [8.74, 1.686, 1.326], [9.33, 5.694, 3.609], [5.098, 8.704, 7.515], [5.366, 5.917, 0.926], [0.027, 3.164, 9.655], [0.08, 6.907, 7.464], [8.351, 0.005, 5.367], [5.082, 2.056, 4.218], [1.883, 1.287, 8.474], [6.136, 0.281, 0.182], [6.877, 4.07, 0.794], [1.929, 9.289, 2.467], [10.24, 9.667, 8.054], [6.88, 2.681, 6.51], [2.382, 3.181, 4.101], [6.067, 2.326, 9.254], [4.697, 1.102, 7.016], [0.872, 0.815, 5.777], [7.339, 0.204, 7.881], [0.655, 8.986, 5.197]]}}, "run_times": ["melt and quench on the learned potential PET-MAD-S 1.6, 3 runs (101 atoms): 3,283 to 3,354 s each on 4 vCPUs (Intel Xeon).", "r²SCAN+rVV10 relaxation in VASP, 6 runs (98 to 103 atoms): 198 to 325 s each on 16 vCPUs (AMD EPYC, Intel Xeon).", "r²SCAN response to a field in VASP, 4 runs (98 to 103 atoms): 687 to 1,280 s each on 16 vCPUs (AMD EPYC).", "r²SCAN+rVV10 force constants in VASP, 4 runs (98 to 103 atoms): 409 to 891 s each on 16 vCPUs (AMD EPYC, Intel Xeon).", "r²SCAN+rVV10 elastic constants in VASP, 6 runs (98 to 103 atoms): 616 to 772 s each on 16 vCPUs (AMD EPYC).", "HSE06 levels in VASP, 4 runs (98 to 103 atoms): 83 to 149 s each on 16 vCPUs (AMD EPYC, Intel Xeon).", "r²SCAN optical spectrum in VASP, 4 runs (98 to 103 atoms): 250 to 396 s each on 16 vCPUs (AMD EPYC, Intel Xeon).", "melt and quench on the learned potential PET-MAD-S 1.6 (with VASP's single points, to correct its pressure), 3 runs (98 to 103 atoms): 7,063 to 8,210 s each on 4 vCPUs (AMD EPYC)."]}